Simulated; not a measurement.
{"material": "amorphous C₈₅Si₁₅ at 3.022 g/cm³", "nominal_atomic_percent": {"C": 85.0, "Si": 15.0}, "how_its_cells_were_made": "Learned potentials (NEPs) cooled 6 melts of about 100 atoms (starting temperature 4800 to 4900 K) at 42 to 43 K/ps, at the stated density. Of several coolings of each, the amorphous one of lowest energy was annealed by the learned potential PET-MAD. The amorphous ones were 2 from NEP89. VASP, in r²SCAN+rVV10 without spin, then relaxed each glass's atoms at 0 K. Springs hindered gas molecules from forming while it was hot. The density is an input. So fast a quench leaves far more dangling bonds than a real film has, and the composition may really crystallise or unmix.", "cell": "Number 1 of 2. One cell's values scatter about the glass's.", "atoms_in_the_cell": {"C": 85, "Si": 15}, "structure": {"method": "A learned potential's quench, last relaxed in r²SCAN+rVV10 by our DFT code.", "cubic_cell_side_angstrom": 9.254, "positions_angstrom": {"C": [[0.22, 4.55, 5.14], [7.65, 7.67, 2.08], [8.92, 7.5, 6.34], [0.24, 7.26, 0.18], [1.9, 0.91, 8.8], [2.33, 8.63, 2.95], [0.02, 2.09, 4.0], [4.55, 5.03, 8.07], [8.6, 0.08, 8.5], [1.55, 4.61, 5.74], [6.2, 6.89, 0.33], [4.89, 6.26, 4.81], [9.19, 5.42, 4.11], [0.05, 8.3, 3.83], [3.98, 0.29, 4.39], [5.61, 5.8, 1.07], [7.33, 7.55, 0.65], [0.07, 2.17, 5.57], [8.55, 3.53, 5.72], [2.63, 8.83, 8.48], [8.29, 8.07, 5.02], [3.49, 3.89, 8.54], [7.38, 1.6, 7.27], [4.12, 8.36, 6.6], [3.38, 6.65, 0.37], [5.61, 8.28, 6.19], [0.97, 8.36, 6.61], [5.68, 5.02, 4.85], [0.83, 2.32, 2.89], [6.26, 0.62, 0.11], [4.27, 4.64, 6.63], [7.32, 6.37, 2.67], [2.3, 5.9, 3.79], [5.08, 2.32, 4.5], [1.23, 1.4, 7.52], [2.35, 4.35, 0.15], [0.11, 2.32, 1.54], [4.15, 9.04, 0.9], [4.16, 2.65, 9.14], [3.27, 8.92, 5.53], [3.44, 7.06, 7.03], [6.47, 5.51, 2.14], [6.01, 2.9, 5.56], [6.11, 0.41, 5.78], [0.61, 8.25, 1.34], [1.29, 2.25, 6.46], [6.06, 1.76, 6.61], [8.28, 7.87, 8.82], [3.99, 0.03, 7.82], [4.75, 8.87, 2.19], [4.21, 6.55, 8.29], [2.48, 5.53, 5.11], [7.78, 7.55, 7.43], [7.38, 0.82, 8.39], [6.89, 4.6, 4.14], [5.95, 7.27, 5.11], [5.48, 7.48, 8.5], [0.98, 5.78, 3.2], [6.57, 4.24, 2.75], [2.01, 7.72, 7.6], [3.0, 8.16, 0.58], [7.02, 0.81, 3.89], [5.05, 8.97, 8.95], [3.7, 5.92, 5.89], [1.89, 8.7, 5.4], [1.98, 8.31, 1.67], [4.16, 5.98, 1.52], [3.39, 3.45, 7.0], [2.1, 5.86, 0.19], [0.2, 0.36, 7.21], [6.41, 7.71, 7.33], [7.33, 3.29, 4.84], [1.26, 6.69, 8.44], [7.77, 5.85, 3.98], [3.77, 8.69, 3.23], [8.96, 8.1, 2.49], [2.23, 3.28, 6.11], [5.41, 4.22, 5.85], [7.24, 7.05, 4.75], [7.59, 0.21, 5.26], [7.75, 2.2, 3.78], [8.45, 1.08, 6.23], [1.39, 8.67, 4.07], [5.44, 0.87, 4.51], [2.31, 2.55, 2.74]], "Si": [[0.32, 5.78, 7.04], [8.24, 4.03, 7.68], [5.11, 3.09, 2.77], [3.9, 6.71, 3.23], [4.36, 1.84, 7.48], [3.2, 2.16, 4.42], [0.59, 5.78, 1.37], [0.5, 3.73, 0.29], [6.18, 4.57, 8.86], [5.86, 2.38, 0.62], [6.53, 9.22, 2.22], [3.11, 1.56, 0.89], [0.39, 0.74, 0.61], [3.17, 4.17, 1.95], [7.61, 2.84, 2.04]]}}, "density": {"method": "It's an input.", "g_per_cm3": 3.02}, "pressure": {"method": "The static pressure at that density, in r²SCAN+rVV10 by our DFT code.", "known_error": "It was within 1.5 GPa of VASP's in 19 films. It depends on the quench, and isn't a prediction of a deposited film's stress.", "gpa": 6.0}, "thermal_conductivity": {"method": "Calculated by the harmonic theory of Allen and Feldman, in r²SCAN+rVV10 without spin, by our plane-wave PAW DFT code. That relaxed the cell's atoms again at its volume, to 0.003 eV/Å, and found its force constants by perturbation theory, at 500 eV and the k-point (¼, ¼, ¼). They were interpolated to 4×4×4 wavevectors, with the long-ranged forces of the Born charges. A mode's diffusivity sums its couplings to the others by the heat flux, and we gave that sum's delta function a Gaussian's standard deviation of 2.6 meV, which is four spacings of the lower half of the modes. The modes have Bose–Einstein statistics, and the structure is frozen at every temperature. Anharmonicity, the long free paths of sound waves, any electrons' heat and a film's interfaces are left out.", "known_error": "It failed its check, and can read far too low. For 17 films of silicon nitride, silicon and carbon at room temperature, it gave a median 0.7 of the measured value, and 0.4 to 1.0 for eight in ten. It told them apart no better than one constant does. Hydrogenated silicon came out at a third of the measured value, and a bulk diamond-like carbon at under a tenth. Three carbon films read 0.8 to 1.5 at room temperature, and 0.4 to 0.9 at 100 K.", "cautions": ["Some of these results are doubtful; see the notes after them."], "at_300_k_w_per_m_k": 1.57, "along_x_y_and_z_at_300_k_w_per_m_k": [1.87, 1.24, 1.59], "by_temperature_w_per_m_k": {"100 K": 0.409, "150 K": 0.738, "200 K": 1.05, "250 K": 1.33, "300 K": 1.57, "400 K": 1.91, "500 K": 2.13, "600 K": 2.28}, "notes_on_the_results": {"cautions": ["In this cell, halving or doubling the Gaussian changes the value at 100 K by 29%."]}}, "dielectric_response": {"method": "Perturbation theory in r²SCAN+rVV10 by our DFT code, on a shifted 2×2×2 mesh, with the ions' part from the harmonic modes at Γ. One soft mode can dominate that part in a cell.", "known_error": "These weren't checked against measurements, and defect levels in a quenched cell's gap can inflate them. In 16 cells the electronic constant was a median 7% above that of a method in VASP, and the static one 11%. In this cell, the program warned that the k-points may be too few for this response.", "electronic_dielectric_constant": 25.7, "static_dielectric_constant": 32.5, "mean_born_charges_e": {"C": -0.35, "Si": 1.98}}, "notes_on_the_results": {"remarks": ["4 of the 6 melts ended with crystallites or stacked layers, and are left out."]}, "run_times": ["r²SCAN+rVV10 relaxation, perturbation theory with a field and Allen–Feldman sums in our DFT code (100 atoms): 540 s on 16 vCPUs (AMD EPYC)."]}